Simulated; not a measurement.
{"formula": "Mg3Rh2PtZn3", "space_group": "P-62m", "property": "Bader charges", "method": {"name": "r²SCAN, with Bader's analysis of the density", "program": "our DFT code", "known_error": "In our tests on over 100 crystals, our DFT code's and VASP's mean charges of an element differed by 0.01 e in the median, and by about 0.3 e at most, in perchlorates, where our DFT code's match a calculation with all the electrons."}, "notes": ["A Bader charge is not an oxidation state: in a salt it's usually smaller, and in an alloy it also counts how the atoms share the space.", "Our own script averages the atoms' charges, and gives any maximum of the density on a bond between two like atoms of a non-metal or metalloid to those atoms.", "Electrons between the atoms, as in an electride, count as an atom's unless the density has a maximum there.", "The values leave out spin–orbit coupling."], "structure": {"cell": {"a": 7.369, "c": 2.914}, "sites": [["Mg", "3f", 0.2945, 0, 0], ["Rh", "2c", "1/3", "2/3", 0], ["Pt", "1b", 0, 0, 0.5], ["Zn", "3g", 0.6151, 0, 0.5]], "relaxed_in": "r²SCAN", "starting_structure": "a calculated one from the Alexandria database"}, "values": {"mean_charges_e": {"Mg": 1.58, "Rh": -1.28, "Pt": -2.03, "Zn": -0.05}, "mean_basin_volumes_Å3": {"Mg": 5.5, "Rh": 22.5, "Pt": 28.0, "Zn": 15.8}}, "ground_state": {"method": "r²SCAN", "program": "our DFT code", "energy_above_hull_meV_per_atom": 111, "magnetic_order": "none"}, "run_times": {"this_property": ["Our DFT code, r²SCAN single point with Bader charges (9 atoms, 833 k-points): 40 s on 4 vCPUs (Intel Xeon)."]}}